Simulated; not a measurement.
{"formula": "RbAuZrS3", "space_group": "P2_1/m", "property": "relaxed structure and formation energy", "method": {"name": "r²SCAN+rVV10", "program": "dft"}, "notes": ["DFT took every step of the relaxation. No distortion of lower symmetry was looked for, except any that an order of spins or orbitals brings, so the crystal may be unstable against one.", "The values with spin–orbit coupling rest on a further run, with no atom moved. All the others leave it out.", "The hull is built from a list of measured and predicted phases of these elements, in the same method. Most of those were relaxed by a learned potential and then loosely by DFT, which in a few left the potential's cell as it was.", "In our tests the cohesive energies of 22 transition metals missed by 0.4 eV per atom on average, and a compound carries its elements' errors in proportion.", "A label such as S1 counts that element's sites, in the structure's order.", "The formation energy is relative to bcc Rb, fcc Au, ω-Zr (lower in r²SCAN+rVV10 than its usual form) and orthorhombic S₈.", "Our list of phases has no other structure of this formula, so none was compared."], "caution": "Some of these results are doubtful; see the notes after them.", "values": {"formation_energy_eV_per_atom": -1.338, "energy_above_hull_meV_per_atom": 9, "cohesive_energy_eV_per_atom": 4.65, "band_gap_eV": 0.52, "gap_is_direct": false, "least_direct_gap_eV": 0.55, "density_g_per_cm3": 5.33, "volume_Å3_per_atom": 24.41, "magnetic_order": "none", "formation_energy_with_spin_orbit_eV_per_atom": -1.341, "band_gap_with_spin_orbit_eV": 0.58, "least_direct_gap_with_spin_orbit_eV": 0.59, "dimensions_of_bonding": 3, "is_polar": false, "nearest_neighbours_Å": {"Au–S": 2.43, "Zr–S": 2.54, "Rb–S": 3.24}, "neighbours": {"Rb": "8 S at 3.24 to 3.83 Å, 1 Au at 3.37 Å and 2 Rb at 3.73 Å", "Au": "4 S (2 at 2.43, 1 at 3.04 and 1 at 3.40 Å), 2 Au at 2.63 Å, 1 Rb at 3.37 Å and 2 Zr at 3.40 Å [1 more S at 3.92 Å]", "Zr": "6 S at 2.54 to 2.62 Å and 2 Au at 3.40 Å [ZrS₆ octahedron, angles 81 to 105°]", "S1": "2 Zr at 2.54 Å (94° apart), 1 Au at 3.04 Å and 3 Rb (2 at 3.37 and 1 at 3.52 Å)", "S2": "3 Zr (1 at 2.59 and 2 at 2.62 Å) and 2 Rb at 3.24 Å", "S3": "2 Au at 2.43 Å, 1 Zr at 2.56 Å and 3 Rb (2 at 3.60 and 1 at 3.83 Å)"}, "shortest_distances_of_other_pairs_Å": {"Zr–Zr": 3.73}, "lowest_mixture_of_other_formulas": [{"formula": "Rb2ZrS3", "space_group": "C2/c", "share_of_atoms": 0.5, "formation_energy_eV_per_atom": -1.735, "structure_is_from": "Alexandria"}, {"formula": "ZrS3", "space_group": "P2_1/m", "share_of_atoms": 0.333, "formation_energy_eV_per_atom": -1.439, "structure_is_from": "the Materials Project"}, {"formula": "Au", "share_of_atoms": 0.167}], "energy_above_that_mixture_meV_per_atom": 9}, "structure": {"cell": {"a": 8.646, "b": 3.729, "c": 9.717, "beta": 110.79}, "sites": [["Rb", "2e", 0.2221, 0.25, 0.2421], ["Au", "2e", 0.1148, 0.25, 0.543], ["Zr", "2e", 0.6808, 0.25, 0.1549], ["S", "2e", 0.1254, 0.25, 0.8586], ["S", "2e", 0.54, 0.25, 0.8709], ["S", "2e", 0.6948, 0.25, 0.4226]], "relaxed_in": "r²SCAN+rVV10", "before_relaxation": {"source": "a calculated one from the Alexandria database", "space_group": "P2_1/m", "cell": {"a": 8.792, "b": 3.774, "c": 9.935, "beta": 110.9}, "sites": [["Rb", "2e", 0.2195, 0.25, 0.239], ["Au", "2e", 0.1157, 0.25, 0.547], ["Zr", "2e", 0.6796, 0.25, 0.1521], ["S", "2e", 0.129, 0.25, 0.8601], ["S", "2e", 0.539, 0.25, 0.8722], ["S", "2e", 0.6963, 0.25, 0.416]]}}, "notes_on_the_results": {"notes": ["With a gap as narrow as this crystal's, r²SCAN+rVV10 can put the wrong valley lowest, as it does in Ge.", "Through its 4 S, Au shares edges with 2 Au and 2 Zr, and corners with 2 Au (Au–S–Au 100°) and 1 Zr. Through its 6 S, Zr shares edges with 2 Au and 4 Zr, and a corner with 1 Au. That count leaves out Rb.", "Started from a learned potential's guess instead, DFT relaxes the crystal into another form, which isn't clearly lower.", "No moments survive from a start with parallel spins.", "The band gap is indirect, from the zone-boundary point k = (0.5, 0, −0.5) to the zone-boundary point k = (0.5, 0, 0). The least direct gap lies at the zone-boundary point k = (0.5, 0, 0). Here k is in the reciprocal axes of the conventional cell.", "At its size, the gap in r²SCAN+rVV10 is typically 20 to 40% too narrow, by our tests, and can be under half the real one."], "on_the_method": {"known_error": "On compounds with a large volume per atom in our tests, it missed measured formation enthalpies by 0.06 eV per atom and volumes by 1.7% on average. Its competing phases and elements may have used any of our builds. Put on one zero, their energies agreed within 0.13 meV per atom in nine of ten, but about one magnetic run in fifty ended in another state."}}, "run_times": {"relaxation_and_ground_state": ["The learned potential PET-MAD, first guess at the structure, which DFT may not use (12 atoms): 11 s on 4 vCPUs (AMD EPYC).", "r²SCAN+rVV10 single point, 3 runs (12 atoms): from 14 s (40 k-points) to 24 s (36 k-points, spin-polarised) on 4 vCPUs (Intel Xeon), summing to 61 s.", "r²SCAN+rVV10 single point, 4 runs (12 atoms): from 10 s (140 k-points) to 16 s (144 k-points) on 16 vCPUs (Intel Xeon), summing to 49 s.", "r²SCAN+rVV10 relaxation, 3 runs (12 atoms): from 12 s (60 k-points, 6 steps) to 42 s (60 k-points, 12 steps) on 16 vCPUs (Intel Xeon), summing to 69 s.", "r²SCAN+rVV10 single point with band energies, 2 runs (12 atoms, 84 k-points): 8 s (bands at 41 k-points) and 13 s (bands at 149 k-points) on 16 vCPUs (Intel Xeon).", "r²SCAN+rVV10+SOC single point with band energies (12 atoms, 40 k-points, bands at 12 k-points): 20 s on 16 vCPUs (Intel Xeon).", "Together these used 47 vCPU-minutes."]}}